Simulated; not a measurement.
{"formula": "Mg2Ga8Al", "space_group": "P4/mmm", "property": "relaxed structure and formation energy", "method": {"name": "r²SCAN", "program": "dft", "known_error": "On alloys and other crystals with few anions or none in our tests, it missed measured formation enthalpies by 0.05 eV per atom and volumes by 1.5% on average. Its competing phases and elements may have used any of our builds. Put on one zero, their energies agreed within 0.13 meV per atom in nine of ten, but about one magnetic run in fifty ended in another state."}, "notes": ["A learned potential took the relaxation's first steps, and DFT finished it. No distortion of lower symmetry was looked for, except any that an order of spins or orbitals brings, so the crystal may be unstable against one.", "The hull is built from a list of measured and predicted phases of these elements, in the same method. Most of those were relaxed by a learned potential and then loosely by DFT, which in a few left the potential's cell as it was.", "The states at the Fermi level are averaged over about 0.1 eV.", "A label such as Ga1 counts that element's sites, in the structure's order.", "The formation energy is relative to hcp Mg, α-Ga and fcc Al.", "Our list of phases has no other structure of this formula, so none was compared."], "values": {"formation_energy_eV_per_atom": 0.003, "energy_above_hull_meV_per_atom": 90, "cohesive_energy_eV_per_atom": 2.7, "band_gap_eV": 0.0, "states_at_fermi_level_per_eV_per_atom": 0.35, "unenhanced_sommerfeld_coefficient_mJ_per_K2_per_mol_of_atoms": 0.82, "density_g_per_cm3": 5.26, "volume_Å3_per_atom": 18.17, "magnetic_order": "none", "dimensions_of_bonding": 3, "is_polar": false, "nearest_neighbours_Å": {"Ga–Al": 2.71, "Ga–Ga": 2.87, "Mg–Ga": 2.9}, "neighbours": {"Mg": "12 Ga (8 at 2.90 and 4 at 2.96 Å) [cuboctahedron]", "Ga1": "8 Ga (4 at 2.89 and 4 at 2.99 Å) and 4 Mg at 2.90 Å [cuboctahedron]", "Ga2": "8 Ga (4 at 2.87 and 4 at 2.99 Å) and 4 Mg at 2.90 Å [cuboctahedron]", "Ga3": "2 Al at 2.71 Å, 6 Ga (2 at 2.87 and 4 at 2.89 Å) and 2 Mg at 2.96 Å", "Al": "8 Ga at 2.71 Å [cube]"}, "shortest_distances_of_other_pairs_Å": {"Mg–Al": 3.91}, "lowest_mixture_of_other_formulas": [{"formula": "Mg2Ga5", "space_group": "I4/mmm", "share_of_atoms": 0.636, "formation_energy_eV_per_atom": -0.137, "structure_is_from": "the Materials Project"}, {"formula": "Ga", "share_of_atoms": 0.273}, {"formula": "Al", "share_of_atoms": 0.091}], "energy_above_that_mixture_meV_per_atom": 90}, "structure": {"cell": {"a": 4.091, "c": 11.937}, "sites": [["Mg", "2g", 0, 0, 0.3275], ["Ga", "2e", 0, 0.5, 0.5], ["Ga", "2h", 0.5, 0.5, 0.317], ["Ga", "4i", 0, 0.5, 0.1484], ["Al", "1a", 0, 0, 0]], "relaxed_in": "r²SCAN", "before_relaxation": {"source": "a calculated one from the Alexandria database", "space_group": "P4/mmm", "cell": {"a": 4.259, "c": 11.608}, "sites": [["Mg", "2g", 0, 0, 0.3264], ["Ga", "2e", 0, 0.5, 0.5], ["Ga", "2h", 0.5, 0.5, 0.3168], ["Ga", "4i", 0, 0.5, 0.1471], ["Al", "1a", 0, 0, 0]]}}, "notes_on_the_results": {"notes": ["No moments survive from a start with parallel spins."]}, "run_times": {"relaxation_and_ground_state": ["The learned potential PET-MAD, first guess at the structure, which DFT may not use (11 atoms): 11 s on 4 vCPUs (AMD EPYC).", "r²SCAN single point, 4 runs (11 atoms): from 9 s (50 k-points, spin-polarised) to 19 s (432 k-points) on 4 vCPUs (AMD EPYC), summing to 47 s.", "r²SCAN relaxation, 2 runs (11 atoms): 13 s (243 k-points, 10 steps) and 16 s (432 k-points, 6 steps) on 16 vCPUs (AMD EPYC).", "r²SCAN single point with band energies (11 atoms, 256 k-points, bands at 130 k-points): 9 s on 16 vCPUs (AMD EPYC).", "Together these used 14 vCPU-minutes."]}}